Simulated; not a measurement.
{"formula": "W2SeS3", "space_group": "Pm", "property": "point defect", "of": {"defect": "Se on S's site", "site": ["S", "1a", 0.5032, 0, 0.758]}, "method": {"name": "HSE06 supercell at one k-point, with the atoms held where r²SCAN+rVV10 left them after a search in PBEsol, and corrected for its size", "program": "VASP 6.6.1, with our DFT code for the band gap and the permittivities, and pydefect 0.10.1 for the correction", "known_error": "This sort of defect wasn't checked systematically, but donors' levels deeper than 0.1 eV were 0.3 eV from measured ones on average, and anion vacancies' 0.5 eV."}, "notes": ["Charges from +2 to −2 were calculated, in a supercell of 48 atoms whose images lie 9.7 Å apart. There, at one mean-value k-point, away from Γ, VASP relaxed 15 defect structures with PBEsol, and then, with r²SCAN+rVV10, the best at each charge that the defect held. A relaxation stops, often at its first step in the second functional, once it is predicted to gain under 4 meV more in the first or 8 meV in the second, and that gain is counted. One that runs out of steps may have up to 50 meV left. The size correction (after Kumagai and Oba) uses a static permittivity of 5.7 to 13.7 by axis. Of three sites it is on the one that is lowest at a charge of 0, by 0.00 and 0.03 eV in PBEsol. Its other charges were started only there, and on another site its levels may differ.", "An electron that might trap itself beside it wasn't sought. Only the nearest neighbours are listed, so longer bonds may be left out.", "The remaining notes are on the crystal's structure and ground state.", "The gap in r²SCAN+rVV10 is typically 20 to 30% too narrow, by our tests.", "With spin–orbit coupling a gap in r²SCAN+rVV10 is usually too narrow, so it needn't be nearer the real one than the gap without."], "caution": "The crystal's structure or ground state is in some doubt; see the notes after the results.", "structure": {"cell": {"a": 5.544, "b": 3.204, "c": 7.343, "beta": 120.31}, "sites": [["W", "1a", 0, 0, 0], ["W", "1b", 0.4943, 0.5, 0.9994], ["Se", "1a", 0.8442, 0, 0.2696], ["S", "1a", 0.5032, 0, 0.758], ["S", "1b", -0.0016, 0.5, 0.7539], ["S", "1b", 0.3274, 0.5, 0.2443]], "relaxed_in": "r²SCAN+rVV10", "starting_structure": "a calculated one from the Open Quantum Materials Database"}, "values": {"host_band_gap_eV": 1.54, "stable_charges": [0], "transition_levels": []}, "ground_state": {"method": "r²SCAN+rVV10", "program": "our DFT code", "energy_above_hull_meV_per_atom": 3, "magnetic_order": "none"}, "notes_on_the_results": {"notes": ["VASP then ran HSE06 on one of the defect's structures and on the perfect cell, with the atoms held. Those are the states that were stable in r²SCAN or might become so, and the hybrid hasn't tested any other charge. The valence-band top is the perfect cell's highest level, moved by r²SCAN's step from its k-point to the true top, and the gap of 1.5 eV is HSE06's by our DFT code. These values leave out spin–orbit coupling, which narrows the ground state's gap by 0.13 eV.", "The defect is neutral at every Fermi level, with no level found in the gap. No positive state was found to be stable in the gap. No negative state was found to be stable in the gap.", "Counting from the valence-band top, the study from r²SCAN+rVV10's energies, in the same gap, has no level in the gap.", "At a charge of 0, it has 3 W at 2.53 Å, where S had 3 W at 2.41 Å.", "The remaining notes are on the crystal's structure and ground state.", "The crystal's relaxation moved far from the starting structure."]}, "run_times": {"this_property": ["Our DFT code, r²SCAN single point, 2 runs (6 atoms): 7 s (72 k-points) and 13 s (320 k-points) on 4 vCPUs (AMD EPYC).", "Our DFT code, r²SCAN single point with band energies, 3 runs (6 atoms): from 6 s (180 k-points, bands at 4 k-points) to 18 s (72 k-points, bands at 165 k-points) on 4 vCPUs (AMD EPYC), summing to 33 s.", "Our DFT code, HSE06 single point with band energies (6 atoms, 144 k-points, bands at 3 k-points): 67 s on 16 vCPUs (AMD EPYC).", "Our DFT code, r²SCAN DFPT Γ-point phonons, permittivity and Born charges with their ground state (6 atoms, 140 k-points, further k-points of its own for the field's response): 30 s on 16 vCPUs (AMD EPYC).", "pydefect, finite-size charge corrections, 12 runs: 2 to 3 s each on 4 vCPUs (AMD EPYC), summing to 33 s.", "Its runs, timed or not, include those on the perfect crystal, and the semilocal search for the defect's structures."]}}